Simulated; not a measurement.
{"formula": "Ba4CaSb3O12", "space_group": "Im-3m", "property": "relaxed structure and formation energy", "method": {"name": "r²SCAN", "program": "dft", "known_error": "On oxides and halides in our tests, it missed measured formation enthalpies by 0.07 eV per atom and volumes by 1% on average. Its competing phases and elements may have used any of our builds. Put on one zero, their energies agreed within 0.13 meV per atom in nine of ten, but about one magnetic run in fifty ended in another state."}, "notes": ["A learned potential took the relaxation's first steps, and DFT finished it. No distortion of lower symmetry was looked for, except any that an order of spins or orbitals brings, so the crystal may be unstable against one.", "The values with spin–orbit coupling rest on a further run, with no atom moved. All the others leave it out.", "The hull is built from a list of measured and predicted phases of these elements, in the same method. Most of those were relaxed by a learned potential and then loosely by DFT, which in a few left the potential's cell as it was.", "The states at the Fermi level are averaged over about 0.1 eV.", "A label such as O1 counts that element's sites, in the structure's order.", "The formation energy is relative to bcc Ba, fcc Ca, rhombohedral Sb and O₂ molecules.", "Our list of phases has no other structure of this formula, so none was compared."], "caution": "Some of these results are doubtful; see the notes after them.", "values": {"formation_energy_eV_per_atom": -2.462, "energy_above_hull_meV_per_atom": 45, "cohesive_energy_eV_per_atom": 5.06, "band_gap_eV": 0.0, "states_at_fermi_level_per_eV_per_atom": 0.1, "unenhanced_sommerfeld_coefficient_mJ_per_K2_per_mol_of_atoms": 0.24, "density_g_per_cm3": 6.43, "volume_Å3_per_atom": 14.79, "magnetic_order": "none", "formation_energy_with_spin_orbit_eV_per_atom": -2.456, "band_gap_with_spin_orbit_eV": 0.0, "states_at_fermi_level_with_spin_orbit_per_eV_per_atom": 0.1, "dimensions_of_bonding": 3, "is_polar": false, "nearest_neighbours_Å": {"Sb–O": 1.95, "Ca–O": 2.25, "Ba–O": 2.97}, "neighbours": {"Ba": "12 O at 2.97 Å [BaO₁₂ cuboctahedron]", "Ca": "6 O at 2.25 Å [CaO₆ octahedron]", "Sb": "6 O (2 at 1.95 and 4 at 2.10 Å) [SbO₆ octahedron]", "O1": "2 Sb at 2.10 Å (180° apart) and 4 Ba at 2.97 Å", "O2": "1 Sb at 1.95 Å, 1 Ca at 2.25 Å and 4 Ba at 2.97 Å"}, "shortest_distances_of_other_pairs_Å": {"Ba–Ca": 3.64, "Ba–Sb": 3.64}, "lowest_mixture_of_other_formulas": [{"formula": "Ba3CaSb2O9", "space_group": "C2/c", "share_of_atoms": 0.75, "formation_energy_eV_per_atom": -2.588, "structure_is_from": "the Materials Project"}, {"formula": "Ba2Sb2O5", "space_group": "Pnma", "share_of_atoms": 0.113, "formation_energy_eV_per_atom": -2.276, "structure_is_from": "the Materials Project"}, {"formula": "BaSb2O6", "space_group": "P-31m", "share_of_atoms": 0.075, "formation_energy_eV_per_atom": -2.075, "structure_is_from": "the Materials Project"}, {"formula": "Ba4Sb2O9", "space_group": "P6_3/m", "share_of_atoms": 0.062, "formation_energy_eV_per_atom": -2.485, "structure_is_by_analogy": true}], "energy_above_that_mixture_meV_per_atom": 45}, "structure": {"cell": {"a": 8.396}, "sites": [["Ba", "8c", 0.25, 0.25, 0.25], ["Ca", "2a", 0, 0, 0], ["Sb", "6b", 0, 0.5, 0.5], ["O", "12d", 0.25, 0, 0.5], ["O", "12e", 0.2679, 0, 0]], "relaxed_in": "r²SCAN", "before_relaxation": {"source": "a calculated one from the Alexandria database", "space_group": "Im-3m", "cell": {"a": 8.494}, "sites": [["Ba", "8c", 0.25, 0.25, 0.25], ["Ca", "2a", 0, 0, 0], ["Sb", "6b", 0, 0.5, 0.5], ["O", "12d", 0.25, 0, 0.5], ["O", "12e", 0.2675, 0, 0]]}}, "notes_on_the_results": {"notes": ["Through its 12 O, Ba shares faces with 6 Ba, 2 Ca and 6 Sb, and corners with 12 Ba. Through its 6 O, Ca shares faces with 8 Ba, and corners with 6 Sb. Through its 6 O, Sb shares faces with 8 Ba, and corners with 2 Ca and 4 Sb (Sb–O–Sb 180°).", "No moments survive from a start with parallel spins.", "Its Fermi level lies about 1.3 eV above a gap of about 2.1 eV, with 1 electron between them for every 20 atoms.", "By the formula's charges, its Sb has a partly filled s shell, so in the real crystal those ions may split into two valences and open a gap. In our tests BaBiO₃, SrBiO₃ and BiO₂ were metals with one Bi site, but had gaps in lower forms with two."]}, "run_times": {"relaxation_and_ground_state": ["The learned potential PET-MAD, first guess at the structure, which DFT may not use (20 atoms): 9 s on 4 vCPUs (Intel Xeon).", "r²SCAN single point, 4 runs (20 atoms): from 9 s (4×4×4 k-mesh, light settings) to 15 s (7×7×7 k-mesh) on 4 vCPUs (AMD EPYC), summing to 47 s.", "r²SCAN relaxation (20 atoms, 5×5×5 k-mesh, 5 steps): 8 s on 16 vCPUs (AMD EPYC).", "r²SCAN single point with band energies (20 atoms, 6×6×6 k-mesh, bands at 47 k-points): 8 s on 16 vCPUs (AMD EPYC).", "r²SCAN single point with density of states (20 atoms, 4×4×4 k-mesh, 8×8×8 k-mesh for the density of states): 18 s on 4 vCPUs (AMD EPYC).", "r²SCAN+SOC single point with density of states (20 atoms, 4×4×4 k-mesh, 8×8×8 k-mesh for the density of states): 30 s on 16 vCPUs (Intel Xeon).", "Together these used 17 vCPU-minutes."]}}